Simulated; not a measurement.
{"formula": "HfS2Cl2", "space_group": "C2/m", "property": "effective masses", "method": {"name": "r²SCAN+rVV10 without spin–orbit coupling or phonons, as the bare bands' conductivity masses, averaged over each edge's carriers at 300 K", "program": "The DFT code and BoltzTraP2 26.3.1", "known_error": "In our tests against HSE06 with spin–orbit coupling, r²SCAN's mean masses were 8% off for the electrons of 12 semiconductors and 13% off for the holes of nine, which were mostly too light."}, "notes": ["The layers lie in the ab plane.", "A carrier's mass is the harmonic mean over directions.", "The distance to the next band is the least at one k-point, among the states within 0.1 eV of the edge.", "Values are capped at 50 mₑ. A heavier mass is only rough, and the interpolation's noise can make it far too light.", "Coordinates of k are in the reciprocal axes of the conventional cell.", "The remaining notes are on the crystal's structure and ground state.", "The gap in r²SCAN+rVV10 is typically 20 to 30% too narrow, by our tests."], "values": {"electron_mass_mₑ": 1.9, "electron_masses_by_direction_mₑ": {"at 3° from [101]": 1.1, "along [10−1]": 2.5, "along b": 3.2}, "electron_mass_within_layers_mₑ": 2.3, "electron_density_of_states_mass_mₑ": 2.9, "effective_density_of_conduction_states_at_300_K_per_cm3": 1.2e+20, "conduction_bottom_at": "near k = (0.53, 0, −0.58)", "distance_to_the_next_conduction_band_eV": 0.31, "hole_mass_mₑ": 2.2, "hole_masses_by_direction_mₑ": {"at 2° from [101]": 0.85, "along [10−1]": 6.7, "along b": "over 50"}, "hole_mass_within_layers_mₑ": 4.0, "hole_density_of_states_mass_mₑ": 8.3, "effective_density_of_valence_states_at_300_K_per_cm3": 6e+20, "valence_top_at": "near k = (0.37, 0, −0.39)", "distance_to_the_next_valence_band_eV": 0.66}, "structure": {"cell": {"a": 6.326, "b": 11.797, "c": 6.592, "beta": 111.3}, "sites": [["Hf", "4g", 0, 0.1431, 0], ["S", "4i", 0.1431, 0, 0.3237], ["S", "4i", 0.3308, 0, 0.1235], ["Cl", "8j", 0.2265, 0.213, 0.76]], "relaxed_in": "r²SCAN+rVV10", "starting_structure": "a calculated one from the Open Quantum Materials Database"}, "ground_state": {"method": "r²SCAN+rVV10", "program": "dft", "energy_above_hull_meV_per_atom": 12, "magnetic_order": "none"}, "notes_on_the_results": {"notes": ["The valence band comes within 0.02 eV of its top at a point near k = (0.53, 0, −0.58) too.", "Holes, whose edge lies at a point near k = (0.37, 0, −0.39): 0.85 mₑ at 2° from [101], 6.67 along [10−1] and 55 along b, with a harmonic mean of 2.23. Within the layers the mass runs from 2.09 mₑ along a to 55 along b, with a harmonic mean of 4.03, or 4.02 with the heavier counted as 50. Their band comes within 0.02 eV of that edge at a point near k = (0.53, 0, −0.58), where the gap counts as direct. Their density-of-states mass, with all bands and valleys, is 8.31 mₑ. At the edge's own wavevector, the next band lies 0.77 eV lower. Among the states within 0.1 eV of the edge, that vertical distance falls to about 0.66 eV."]}, "run_times": {"this_property": ["r²SCAN+rVV10 single point with band energies, 5 runs (10 atoms, 40 k-points): from 6 s (bands at 77 k-points) to 20 s (bands at 320 k-points) on 16 vCPUs, summing to 58 s.", "r²SCAN+rVV10 single point with band energies (10 atoms, 40 k-points, bands at 2 k-points): 13 s on 4 vCPUs (Intel Xeon).", "BoltzTraP2, band interpolation and Boltzmann transport (10 atoms, 3 bands, 562 irreducible k-points): 6 s on 4 vCPUs (AMD EPYC).", "Together these used 17 vCPU-minutes."]}}